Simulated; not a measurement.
{"formula": "Na2Pr4O2Cl9", "space_group": "P2_1/m", "property": "Bader charges", "method": {"name": "r²SCAN, with Bader's analysis of the density", "program": "our DFT code", "known_error": "In our tests on ten compounds of lanthanides with 4f in the core, our DFT code's charge on the lanthanide was 0.03 to 0.08 e higher than VASP's, and no other element's differed by more."}, "notes": ["Sites are numbered by element in the order of the structure's list, and are given only where an element's atoms differ by 0.05 e or more.", "A Bader charge is not an oxidation state: in a salt it's usually smaller, and in an alloy it also counts how the atoms share the space.", "Our own script averages the atoms' charges, and gives any maximum of the density on a bond between two like atoms of a non-metal or metalloid to those atoms.", "The remaining notes are on the crystal's structure and ground state.", "Pr is calculated as trivalent, with its 4f electrons held in the core, so their moment and levels are left out. Its PAW file is pslibrary's, regenerated with an added f projector that was set by agreement with VASP.", "Pr's filled 4f level can really lie above the anions' bands, and narrow the gap greatly.", "r²SCAN can choose the wrong magnetic order, or give one to a crystal that really has none."], "caution": "The crystal's structure or ground state is in some doubt; see the notes after the results.", "structure": {"cell": {"a": 8.238, "b": 11.588, "c": 9.291, "beta": 106.98}, "sites": [["Na", "4f", 0.2265, 0.0169, 0.4319], ["Pr", "2e", 0.3668, 0.25, 0.7801], ["Pr", "2e", 0.3883, 0.25, 0.1646], ["Pr", "4f", 0.278, 0.5473, 0.9543], ["O", "4f", 0.4467, 0.1191, 0.9856], ["Cl", "2e", 0.3188, 0.25, 0.4581], ["Cl", "2e", 0.7376, 0.25, 0.8574], ["Cl", "2e", 0.7615, 0.25, 0.2472], ["Cl", "4f", 0.0966, 0.0799, 0.684], ["Cl", "4f", 0.1027, 0.0961, 0.121], ["Cl", "4f", 0.5008, 0.5035, 0.7009]], "relaxed_in": "r²SCAN", "starting_structure": "a measured one from the Crystallography Open Database"}, "values": {"mean_charges_e": {"Na": 0.9, "Pr": 2.04, "O": -1.39, "Cl": -0.8}, "charges_of_unlike_sites_e": {"Pr1": 1.92, "Pr2": 1.88, "Pr3": 2.19, "Cl1": -0.82, "Cl2": -0.77, "Cl3": -0.77, "Cl4": -0.8, "Cl5": -0.79, "Cl6": -0.82}, "mean_basin_volumes_Å3": {"Na": 9.9, "Pr": 19.7, "O": 13.0, "Cl": 31.6}}, "ground_state": {"method": "r²SCAN", "program": "our DFT code", "energy_above_hull_meV_per_atom": 34, "magnetic_order_without_4f_moments": "ferromagnetic", "kind_of_order_is_decided_in_this_method": false}, "notes_on_the_results": {"notes": ["The basins leave out 4% of the cell, where the density is under 0.001 electrons per bohr³.", "The remaining notes are on the crystal's structure and ground state.", "The magnetic order is undecided, since a rougher run with opposed spins, which are slight within the atomic spheres, ended near or below parallel spins and wasn't followed up.", "Where a spin is spread over several atoms, as here, the gap in r²SCAN was typically about half of HSE06's in our tests."]}, "run_times": {"this_property": ["Our DFT code, r²SCAN single point with Bader charges (34 atoms, 48 k-points, spin-polarised): 99 s on 16 vCPUs (AMD EPYC)."]}}